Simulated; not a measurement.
{"formula": "La4ZnSi3", "space_group": "Pmm2", "property": "electric field gradients and quadrupole couplings", "method": {"name": "r²SCAN", "program": "dft", "known_error": "In our tests on 74 crystals, none a known magnet or with a U, 83 quadrupole couplings lay typically 10% from the measured ones, but small ones can be far off, and in four salts with nearly degenerate d orbitals Fe's Mössbauer splittings were mostly 1.6 to 3 times too large."}, "notes": ["The gradients are for atoms at rest. Vzz is the tensor's principal value of largest size. A coupling is the size of eQVzz/h, for the isotope's tabulated quadrupole moment Q (Stone, IAEA, INDC(NDS)-0833, 2021). A site's number counts its element's sites in the structure's order.", "The gradients are those of the magnetic state, whose order, uneven filling of the orbitals or slight distortion can give a site a gradient or an asymmetry that the structure's symmetry forbids. Where it makes a site's atoms differ, the largest is given. An NQR line leaves out the hyperfine field of that order, which would split it.", "The remaining notes are on the crystal's structure and ground state.", "r²SCAN can give a metal moments that are too large, or that the real one lacks, and can choose the wrong order."], "caution": "Some of these results are doubtful; see the notes after them.", "values": {"sites": {"La1": {"Vzz_1e21_V_per_m2": -2.44, "asymmetry": 0.45, "Vzz_axis": "along a", "isotope": "139La", "quadrupole_coupling_size_MHz": 12.1, "highest_NQR_line_MHz": 2.55}, "La2": {"Vzz_1e21_V_per_m2": 7.82, "asymmetry": 0.26, "Vzz_axis": "along c (towards a neighbouring Si)", "isotope": "139La", "quadrupole_coupling_size_MHz": 39.0, "highest_NQR_line_MHz": 8.29}, "La3": {"Vzz_1e21_V_per_m2": -1.9, "asymmetry": 0.8, "Vzz_axis": "along a", "isotope": "139La", "quadrupole_coupling_size_MHz": 9.45, "highest_NQR_line_MHz": 1.89}, "La4": {"Vzz_1e21_V_per_m2": -2.79, "asymmetry": 0.86, "Vzz_axis": "along b", "isotope": "139La", "quadrupole_coupling_size_MHz": 13.9, "highest_NQR_line_MHz": 2.74}, "Zn": {"Vzz_1e21_V_per_m2": 4.24, "asymmetry": 0.35, "isotope": "67Zn", "quadrupole_coupling_size_MHz": 12.5, "highest_NQR_line_MHz": 3.67}, "Si1": {"Vzz_1e21_V_per_m2": -3.28, "asymmetry": 0.89}, "Si2": {"Vzz_1e21_V_per_m2": -1.16, "asymmetry": 0.19}, "Si3": {"Vzz_1e21_V_per_m2": -3.32, "asymmetry": 0.86}}}, "structure": {"cell": {"a": 4.088, "b": 4.508, "c": 11.492}, "sites": [["La", "1a", 0, 0, 0], ["La", "1b", 0, 0.5, 0.4945], ["La", "1c", 0.5, 0, 0.2822], ["La", "1d", 0.5, 0.5, 0.7835], ["Zn", "1a", 0, 0, 0.7007], ["Si", "1b", 0, 0.5, 0.2056], ["Si", "1c", 0.5, 0, 0.5717], ["Si", "1d", 0.5, 0.5, 0.0766]], "relaxed_in": "r²SCAN", "starting_structure": "a calculated one from the Alexandria database"}, "ground_state": {"method": "r²SCAN", "program": "dft", "energy_above_hull_meV_per_atom": 34, "magnetic_order": "antiferromagnetic", "kind_of_order_is_decided_in_this_method": false}, "notes_on_the_results": {"notes": ["At Zn, Si1, Si2 and Si3, a coarser mesh of k-points may change the gradient by up to a quarter, or by 0.04 × 10²¹ V/m² where it is small.", "Where the asymmetry is near 1, Vzz's sign and axis say little.", "The remaining notes are on the crystal's structure and ground state.", "The magnetic order is undecided, since the lowest states are too close to rank with confidence."]}, "run_times": {"this_property": ["r²SCAN single point with electric field gradients, 2 runs (16 atoms, spin-polarised): 79 s (252 k-points) and 2.2 min (440 k-points) on 16 vCPUs (AMD EPYC)."]}}